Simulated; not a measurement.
{"formula": "Mn2GaCr3Se8", "space_group": "R-3m", "property": "surface energy and band edges", "of": {"face": "(1 1 -2 0)", "termination": "half a plane of Se, with half a plane of Cr at 0.15 Å, half a plane of Se at 0.30 Å and Mn2GaCrSe4 at 2.04 Å beneath it as cut"}, "method": {"name": "r²SCAN on a slab", "program": "dft", "known_error": "Magnets with a gap are untested, and on ten faces of other crystals ionisation energies were on average 0.8 eV too low in r²SCAN and 0.4 eV off in HSE06, and up to 1.7 and 1.1 too low."}, "notes": ["Those differ slightly, which adds to the error of any difference between the runs, and can by itself fail a check.", "The slab was started in the crystal's magnetic order, and no other was tried at the face.", "The band edges are the crystal's own, and leave out the face's states in the gap.", "The moments are sizes, for each element's outermost atoms, however deep those lie. Each is within a sphere whose radius is about 0.4 of its atom's shortest bond, so a change in that bond at the face changes the value by that alone.", "The cut isn't flat, but goes round some atoms.", "The cut breaks 7.4 Cr–Se (2.55 to 2.56 Å), 2.5 Ga–Se (2.59 Å) and 2.5 Mn–Se (2.50 Å) bonds per nm², for the two new faces together.", "The slab's atoms weren't shaken in DFT, so any distortion that orders the orbitals at the face may have been missed. In our tests with a U on six faces whose ions have a choice of orbitals, shaking lowered two surface energies, by 12 and 23%.", "The slab is bare and stoichiometric. A learned potential (PET-OMat) chose its cut and starting positions, from which r²SCAN relaxed it, with its middle held. A reconstruction may have been missed.", "The remaining notes are on the crystal's structure and ground state.", "r²SCAN can choose the wrong magnetic order, or give one to a crystal that really has none."], "caution": "Some of these results are doubtful; see the notes after them.", "values": {"surface_energy_J_per_m2": 0.75, "ionisation_energy_eV": 5.93, "electron_affinity_eV": 5.3, "gap_at_face_eV": 0.4, "filled_surface_states_above_valence_top_eV": 0.23, "tensile_surface_stress_averaged_over_directions_N_per_m": 0.3, "outer_atoms_move_out_from_slab_middle_A": {"Se": -0.01}, "moment_within_spheres_of_topmost_atoms_μB": {"Cr": 3.0, "Mn": 4.2}, "their_moment_within_spheres_in_the_crystal_μB": {"Cr": 2.97, "Mn": 4.22}}, "structure": {"cell": {"a": 7.552, "c": 18.51}, "sites": [["Mn", "6c", 0, 0, 0.3757], ["Ga", "3a", 0, 0, 0], ["Cr", "9d", 0.5, 0, 0.5], ["Se", "6c", 0, 0, 0.2387], ["Se", "18h", 0.1536, 0.8464, 0.0881]], "relaxed_in": "r²SCAN", "starting_structure": "a calculated one, made by putting other elements into a structure from the Materials Project or the Crystallography Open Database and relaxing it with the learned potential PET-OMat", "slab": {"atoms": 140, "thickness_A": 18.9, "surface_cell": {"a": 13.08, "b": 13.09, "gamma": 109.5}}}, "ground_state": {"method": "r²SCAN", "program": "dft", "energy_above_hull_meV_per_atom": 32, "magnetic_order": "antiferromagnetic"}, "notes_on_the_results": {"notes": ["Relaxing moves Mn atoms by up to 1.7 Å, so the values are of a face that has rearranged, and may no longer end as it was cut.", "HSE06 wasn't run on this slab, and so gives no band edges, but it gives the crystal a gap of 1.06 eV.", "The remaining notes are on the crystal's structure and ground state.", "Without a U, the gap in r²SCAN of a compound with moments on an open d shell can be several times too narrow."]}, "run_times": {"this_property": ["The learned potential PET-OMat, first guess at the structure, which DFT may not use (28 atoms): 10 s on 4 vCPUs (AMD EPYC).", "The learned potential PET-OMat, screening and relaxations of candidate slabs, 6 runs: from 9 s (at most 96 atoms) to 4.8 min (at most 96 atoms, 7 faces) on 16 vCPUs, summing to 16 min.", "r²SCAN relaxation in a fixed cell (56 atoms, 6 k-points, spin-polarised, cell with vacuum, 6 steps): 11 s on one H100 GPU.", "r²SCAN single point, 2 runs (spin-polarised): 6 s (56 atoms, 12 k-points, cell with vacuum) and 8 s (28 atoms, 416 k-points) on one H100 GPU.", "r²SCAN single point, 2 runs (spin-polarised): 59 s (56 atoms, 36 k-points) and 2.0 min (28 atoms, 504 k-points) on 16 vCPUs (AMD EPYC).", "r²SCAN relaxation in a fixed cell, 5 runs (spin-polarised, cell with vacuum): from 2.6 min (84 atoms, 4 k-points, 7 steps) to 16 min (112 atoms, 3 k-points, 8 steps) on 16 vCPUs, summing to 41 min.", "r²SCAN relaxation in a fixed cell, 2 runs (10 k-points, spin-polarised, cell with vacuum): 19 min (112 atoms, 5 steps) and 25 min (168 atoms, 6 steps) on 32 vCPUs (Intel Xeon).", "r²SCAN single point, 5 runs (spin-polarised, cell with vacuum): from 8.9 min (168 atoms, 8 k-points) to 20 min (168 atoms, 24 k-points) on 32 vCPUs (Intel Xeon), summing to 69 min.", "r²SCAN single point, 9 runs (spin-polarised): from 23 s (28 atoms, 81 k-points) to 4.7 min (140 atoms, 9 k-points, cell with vacuum) on 16 vCPUs, summing to 22 min.", "HSE06 single point with band energies (28 atoms, 16 k-points, bands at 2 k-points, spin-polarised): 69 s on 32 vCPUs (AMD EPYC).", "PBEsol+U single point, 6 runs (28 atoms, 4 k-points, spin-polarised): 11 to 31 s each on 4 vCPUs, summing to 1.7 min.", "PBEsol+U search for the lowest filling of the orbitals (28 atoms, 4 k-points, spin-polarised, light settings): 7 s on 4 vCPUs (AMD EPYC 9R05).", "HSE06 single point with band energies (28 atoms, 16 k-points, bands at 2 k-points, spin-polarised): 3.0 min on 32 vCPUs (AMD EPYC).", "r²SCAN single point with band energies (28 atoms, 16 k-points, bands at 1 k-point, spin-polarised): 32 s on 4 vCPUs (Intel Xeon).", "r²SCAN single point with band energies, 2 runs (spin-polarised): 11 s (28 atoms, 32 k-points, bands at 1 k-point) and 20 min (140 atoms, 9 k-points, bands at 14 k-points, cell with vacuum) on 16 vCPUs (AMD EPYC).", "HSE06 single point (56 atoms, 6 k-points, spin-polarised, cell with vacuum): 47 min on 16 vCPUs (Intel Xeon).", "r²SCAN single point, out of memory, 2 runs (168 atoms, 24 k-points, spin-polarised, cell with vacuum): 11 to 14 s each on 16 vCPUs (AMD EPYC).", "Together these used 103 vCPU-hours and 26 s of an H100.", "These runs were for 6 cuts of its faces together."]}}